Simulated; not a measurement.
{"formula": "C22H16N2O", "space_group": "P1", "property": "Bader charges", "method": {"name": "r²SCAN+rVV10, with Bader's analysis of the density", "program": "our DFT code", "known_error": "In our tests on over 100 crystals, our DFT code's and VASP's mean charges of an element differed by 0.01 e in the median, and by about 0.3 e at most, in perchlorates, where our DFT code's match a calculation with all the electrons."}, "notes": ["Sites are numbered by element in the order of the structure's list, and are given only where an element's atoms differ by 0.05 e or more.", "A Bader charge is not an oxidation state: in a salt it's usually smaller, and in an alloy it also counts how the atoms share the space.", "Our own script averages the atoms' charges, and gives any maximum of the density on a bond between two like atoms of a non-metal or metalloid to those atoms.", "The remaining notes are on the crystal's structure and ground state.", "In a crystal of molecules, the gap in r²SCAN+rVV10 was typically 35 to 45% narrower than by G₀W₀ in our tests."], "structure": {"cell": {"a": 5.17, "b": 9.035, "c": 9.251, "alpha": 115.36, "beta": 93.24, "gamma": 98.04}, "sites": [["C", "1a", 0, 0, 0], ["C", "1a", 0.0088, 0.902, 0.8344], ["C", "1a", 0.0717, 0.3999, 0.5934], ["C", "1a", 0.1092, 0.3042, 0.6754], ["C", "1a", 0.2005, 0.1372, 0.0861], ["C", "1a", 0.2211, 0.9389, 0.7621], ["C", "1a", 0.2087, 0.7438, 0.2836], ["C", "1a", 0.3038, 0.9141, 0.3469], ["C", "1a", 0.3537, 0.6424, 0.3188], ["C", "1a", 0.4104, 0.1759, 0.0134], ["C", "1a", 0.4204, 0.0748, 0.8518], ["C", "1a", 0.5433, 0.983, 0.4466], ["C", "1a", 0.5909, 0.7119, 0.4228], ["C", "1a", 0.634, 0.8016, 0.0012], ["C", "1a", 0.6526, 0.6883, 0.8302], ["C", "1a", 0.6849, 0.883, 0.4865], ["C", "1a", 0.7339, 0.5937, 0.453], ["C", "1a", 0.7929, 0.9496, 0.0778], ["C", "1a", 0.8042, 0.5472, 0.7975], ["C", "1a", 0.8373, 0.45, 0.8761], ["C", "1a", 0.9206, 0.5219, 0.6586], ["C", "1a", 0.9943, 0.3287, 0.8145], ["H", "1a", 0.029, 0.2535, 0.8761], ["H", "1a", 0.0222, 0.6904, 0.2059], ["H", "1a", 0.161, 0.3822, 0.4854], ["H", "1a", 0.192, 0.2125, 0.2134], ["H", "1a", 0.2315, 0.2099, 0.631], ["H", "1a", 0.2335, 0.8602, 0.6366], ["H", "1a", 0.1914, 0.9921, 0.317], ["H", "1a", 0.2822, 0.5093, 0.2678], ["H", "1a", 0.453, 0.6339, 0.7649], ["H", "1a", 0.5657, 0.2809, 0.0848], ["H", "1a", 0.4841, 0.7591, 0.059], ["H", "1a", 0.5853, 0.0999, 0.7935], ["H", "1a", 0.6206, 0.1154, 0.4949], ["H", "1a", 0.7443, 0.4675, 0.9831], ["H", "1a", 0.7743, 0.0337, 0.2011], ["H", "1a", 0.8697, 0.9385, 0.5655], ["O", "1a", 0.7423, 0.4556, 0.3462], ["N", "1a", 0.7893, 0.775, 0.743], ["N", "1a", 0.8611, 0.6428, 0.6067]], "relaxed_in": "r²SCAN+rVV10", "starting_structure": "a measured one from the Crystallography Open Database"}, "values": {"mean_charges_e": {"C": 0.08, "H": 0.06, "O": -1.22, "N": -0.81}, "charges_of_unlike_sites_e": {"C1": 0.0, "C2": 0.3, "C3": 0.0, "C4": -0.04, "C5": -0.05, "C6": -0.03, "C7": -0.04, "C8": -0.04, "C9": -0.04, "C10": -0.03, "C11": -0.03, "C12": -0.04, "C13": -0.03, "C14": -0.06, "C15": 0.33, "C16": -0.02, "C17": 1.46, "C18": -0.02, "C19": -0.04, "C20": -0.02, "C21": 0.29, "C22": -0.04, "H1": 0.08, "H2": 0.06, "H3": 0.07, "H4": 0.03, "H5": 0.06, "H6": 0.07, "H7": 0.06, "H8": 0.08, "H9": 0.06, "H10": 0.09, "H11": 0.07, "H12": 0.05, "H13": 0.06, "H14": 0.06, "H15": 0.06, "H16": 0.07, "N1": -0.74, "N2": -0.89}, "mean_basin_volumes_Å3": {"C": 10.5, "H": 6.6, "O": 19.5, "N": 10.0}}, "ground_state": {"method": "r²SCAN+rVV10", "program": "our DFT code", "energy_above_hull_meV_per_atom": 227, "magnetic_order": "none"}, "notes_on_the_results": {"notes": ["The remaining notes are on the crystal's structure and ground state.", "Its volume ends 6% smaller than in the measured structure from which it began. The calculation leaves out thermal and zero-point expansion."]}, "run_times": {"this_property": ["Our DFT code, r²SCAN+rVV10 single point with Bader charges (41 atoms, 112 k-points): 29 s on 16 vCPUs (AMD EPYC)."]}}